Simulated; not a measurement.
{"formula": "MnPt2Cu", "space_group": "P4/mmm", "property": "plasma frequency and Fermi velocity", "method": {"name": "r²SCAN", "program": "The DFT code and BoltzTraP2 26.3.1", "known_error": "In our tests on 28 metals, its plasma frequencies missed the measured ones by 13% in the median and were mostly too high, most of all in the magnets Fe and FeSn, at 1.7 and 2.6 times the measured."}, "notes": ["BoltzTraP2 interpolated the bands from 774 irreducible k-points. The sums over the Fermi surface are at 300 K, without spin–orbit coupling, averaged over magnetic domains. The plasma frequency is Drude's, unscreened. All electrons are taken to have one mean free path λ, which isn't calculated. Correlations that make electrons heavier are left out.", "These are the figures of the magnetic order that is given, and can change much with that order.", "The remaining notes are on the crystal's structure and ground state.", "r²SCAN can give a metal moments that are too large, or that the real one lacks, and can choose the wrong order."], "caution": "The crystal's structure or ground state is in some doubt; see the notes after the results.", "values": {"plasma_frequency_eV": 5.52, "rms_fermi_velocity_1e5_m_per_s": 6.73, "resistivity_times_mean_free_path_1e-16_ohm_m2": 11.7, "lowest_plasma_frequency_eV": 5.5, "highest_plasma_frequency_eV": 5.53, "resistivity_times_mean_free_path_along_best_axis_1e-16_ohm_m2": 11.7, "resistivity_times_mean_free_path_along_worst_axis_1e-16_ohm_m2": 11.9}, "structure": {"cell": {"a": 3.932, "c": 3.646}, "sites": [["Mn", "1a", 0, 0, 0], ["Pt", "2e", 0, 0.5, 0.5], ["Cu", "1c", 0.5, 0.5, 0]], "relaxed_in": "r²SCAN", "starting_structure": "a calculated one from the Open Quantum Materials Database"}, "ground_state": {"method": "r²SCAN", "program": "dft", "energy_above_hull_meV_per_atom": 0, "magnetic_order": "antiferromagnetic"}, "notes_on_the_results": {"notes": ["The plasma frequency is 5.53 eV in the ab plane and 5.50 along c, with a root mean square of 5.52. On their own k-mesh, these sums have 0.36 states per eV and atom at the Fermi level.", "The resistivity times λ is 11.7 × 10⁻¹⁶ Ω m² in the ab plane and 11.9 along c, with a harmonic mean of 11.7.", "The remaining notes are on the crystal's structure and ground state.", "Learned potentials relaxed some other structures of this formula and put them higher, and DFT didn't calculate them, so one may still be lower."]}, "run_times": {"this_property": ["r²SCAN single point with band energies, 2 runs (8 atoms, 770 k-points, spin-polarised): 19 s (bands at 125 k-points) and 26 s (bands at 294 k-points) on 16 vCPUs (AMD EPYC).", "BoltzTraP2, band interpolation and Boltzmann transport, 3 runs (8 atoms, 16 bands): from 18 s (125 irreducible k-points) to 24 s (774 irreducible k-points) on 4 vCPUs, summing to 61 s.", "r²SCAN single point with band energies, 4 runs (8 atoms, 770 k-points, spin-polarised): from 20 s (bands at 387 k-points) to 30 s (bands at 320 k-points) on 16 vCPUs (AMD EPYC), summing to 1.8 min.", "Together these used 44 vCPU-minutes."]}}